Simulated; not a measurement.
{"material": "amorphous SiO₂/largely crystalline HfO₂ with an oxide layer of 50% B and 50% Dy", "family": "dipole layers between amorphous silica and largely crystalline hafnia", "design": {"dopant": "B", "codopant": "Dy", "share": 50}, "added_cations_1e14_per_cm2": {"B": 3.63, "Dy": 3.63}, "method": "Learned potentials made this structure. NEP89 quenched the two films, and PET-MAD relaxed them, and then, with every mass set to 25 u, melted the middle of the stack at 5000 K, held it at 3200 K for 4.5 ps, cooled it to 1400 K in 9 ps and then to 100 K, and relaxed it. r²SCAN in our DFT code at 500 eV (PAW, Γ point, dipole correction) then relaxed it for up to 12 steps, towards 0.12 eV/Å. Atoms tagged 0 stayed where the potentials put them, and those tagged 2 moved as one body. The undoped stacks' and crystalline oxides' values were calculated beforehand in our DFT code, with the same PAW files. A threshold shift is the vacuum step of a blank, which is the same stack with a layer of HfO₂, less this stack's. The learned potential is poor for open 4f shells, so it melted Y in place of Dy, and only the DFT relaxation tells the two apart. There Dy is trivalent, with its 4f electrons held in the core, so their levels are left out of the gap.", "check_against_measurements": "This method missed its check: for six elements, differences between mean shifts were 0.32 V off, where 0.25 was allowed and predicting no change gives 0.44. That supports a large change's direction, and not its size. The other quantities are unchecked. No measured shift was compared for B. Measured with Dy alone, in other stacks: about −0.25 V from a 1 nm cap, of which an unknown share reached the interface (Van Elshocht et al., Journal of Vacuum Science and Technology B 27, 209, 2009).", "limits": "There is no silicon channel, gate metal or fixed charge, and the layer was put at the interface by hand. The potentials have no explicit long-range electrostatics. PET-MAD's energies favour large dipoles more than r²SCAN's do, so it probably exaggerates differences between layers. The slab's free faces can set its gap. The melt's height is fixed by an assumed volume for each oxide, which the added thickness mostly repeats.", "note": "This is one small glass. Its step scatters from glass to glass by 0.6 to 1.2 V, depending on the layer, so only the mean of many is a prediction. A state's shares are as our DFT code divides it among the atoms, and another division would give other shares.", "caution": "Some of these results are doubtful; see the notes after them.", "zero_of_the_shifts": "The blank only adds HfO₂ to HfO₂, which should shift nothing, yet its vacuum step lies 0.26 ± 0.05 V from that of the stack with no layer, for an unknown cause. So the zero of these shifts is unsure by about that much, and those from the blank were mostly more negative than the measured ones.", "threshold_shift_of_all_cells_V": {"mean": -0.361, "standard_error": 0.077, "cells": 128, "mean_from_the_stack_with_no_layer": -0.097}, "r2SCAN": {"vacuum_step_hafnia_less_silica_eV": 0.397, "slab_gap_eV": 3.531, "highest_filled_state_shares": {"Si": 0.0, "O": 0.95, "Hf": 0.05, "Dy": 0.0, "B": 0.0}, "lowest_empty_state_shares": {"Si": 0.31, "O": 0.65, "Hf": 0.01, "Dy": 0.01, "B": 0.02}, "threshold_shift_V": -2.418, "largest_force_left_eV_per_angstrom": 0.072, "dopants": {"B": {"effective_coordination_number": 2.65, "oxygen_bond_angstrom": 1.341, "share_of_its_oxygens_on_Si": 0.3, "share_of_its_oxygens_on_Hf": 0.3}, "Dy": {"effective_coordination_number": 5.04, "oxygen_bond_angstrom": 2.252, "share_of_its_oxygens_on_Si": 0.22, "share_of_its_oxygens_on_Hf": 0.72}}, "Si_O_Si_bridges": 43, "oxygens_on_one_Si": 10, "O_O_bonds": 0}, "structure_from_the_learned_potentials": {"cell_angstrom": [10.5, 10.5, 29.0], "elements": "Si O O Si O O Si O O O O O O O O O O O Si Si O Si O O O O Si Si O O Si O O Si Si O Si O Si Si O O O O Si Si O O O O O O O Si Si O O O Si Si Si O O Si O O O Si O O O Si O Hf Hf O Hf O O O Hf O O Hf O O O O O O Hf Hf Hf O O O O Hf O Hf Hf O O Hf Hf O O Hf O Hf Hf O Hf O Hf O Hf O O O O O Hf O O Hf O O O Hf O O O O O O O O O O O Hf O Hf Dy O O O O O O B O B Dy O O O Dy B O Dy B O", "tags": "11011001011100100110111101100100010001010000011110010010001101101000101011122212211221222112121122221112122112222112111122112212112121122122111211111111111111111111", "positions_angstrom": [[6.221, 9.593, 11.844], [3.858, 6.682, 9.952], [6.627, 9.704, 5.595], [0.766, 9.271, 13.388], [10.118, 8.457, 12.544], [6.718, 4.893, 7.789], [4.509, 2.993, 8.502], [5.867, 2.969, 9.398], [7.6, 8.615, 7.887], [7.913, 1.841, 11.921], [5.8, 5.745, 11.627], [0.058, 10.296, 14.382], [5.556, 5.339, 5.452], [1.045, 4.351, 6.113], [3.489, 10.002, 10.123], [8.348, 3.036, 8.452], [1.243, 9.675, 5.726], [7.724, 4.606, 10.39], [1.406, 5.818, 11.437], [0.204, 8.68, 6.502], [5.13, 8.259, 11.753], [6.669, 9.523, 14.76], [5.387, 0.424, 11.935], [1.098, 7.061, 10.342], [4.457, 6.346, 7.571], [6.601, 0.642, 15.053], [5.269, 6.983, 10.715], [7.862, 9.688, 6.672], [9.864, 2.401, 6.415], [1.369, 4.344, 10.721], [4.021, 10.445, 8.612], [7.293, 3.114, 6.004], [2.915, 6.08, 5.479], [0.999, 2.895, 10.086], [3.371, 5.82, 8.634], [4.822, 3.277, 6.923], [7.117, 3.914, 9.033], [0.766, 9.718, 10.325], [1.555, 5.878, 6.368], [7.352, 5.295, 11.828], [3.652, 4.265, 9.052], [3.831, 10.454, 5.491], [1.917, 5.953, 7.949], [3.85, 1.557, 8.701], [6.113, 4.17, 6.45], [2.083, 10.477, 10.876], [6.509, 7.211, 9.698], [0.205, 5.885, 12.52], [7.136, 9.541, 10.478], [1.891, 1.73, 6.344], [5.171, 9.845, 7.63], [1.85, 1.6, 10.622], [8.015, 0.734, 7.16], [0.844, 2.901, 6.849], [9.61, 6.987, 13.053], [9.223, 9.119, 5.994], [2.683, 10.059, 7.776], [0.941, 3.118, 8.462], [0.236, 8.341, 9.662], [7.639, 8.36, 9.48], [2.395, 0.167, 6.289], [2.811, 5.909, 12.338], [7.117, 9.331, 13.176], [8.362, 2.306, 6.981], [1.998, 9.951, 12.456], [4.749, 7.971, 5.572], [0.517, 7.113, 6.111], [4.431, 6.442, 5.957], [9.166, 7.954, 9.872], [0.293, 8.938, 8.11], [9.984, 2.526, 10.666], [5.069, 9.499, 6.031], [4.834, 5.802, 17.7], [3.921, 3.862, 18.236], [5.979, 9.284, 19.32], [3.541, 9.199, 21.729], [4.658, 7.451, 22.018], [6.023, 0.448, 23.49], [4.932, 7.431, 19.814], [3.539, 5.704, 21.729], [4.656, 0.45, 22.015], [7.041, 3.208, 15.07], [2.166, 0.377, 16.518], [7.322, 9.193, 23.118], [3.541, 2.202, 21.727], [2.51, 2.423, 18.582], [8.791, 5.697, 21.729], [6.067, 2.194, 21.531], [8.466, 0.444, 23.54], [10.17, 1.759, 17.575], [0.668, 5.841, 19.328], [2.073, 9.198, 23.122], [3.471, 7.24, 18.141], [3.217, 3.952, 23.541], [3.723, 3.863, 16.138], [0.868, 4.646, 15.161], [8.466, 3.942, 23.539], [4.656, 3.953, 22.015], [8.47, 7.446, 23.546], [7.318, 2.193, 23.116], [0.905, 6.525, 15.663], [9.909, 7.378, 19.91], [4.185, 3.833, 12.727], [2.07, 2.2, 23.117], [8.495, 7.582, 17.061], [0.774, 3.95, 23.491], [8.792, 9.193, 21.729], [3.425, 0.39, 18.351], [6.804, 0.25, 18.144], [9.91, 7.445, 22.021], [9.906, 3.945, 22.016], [0.821, 9.189, 21.538], [7.321, 5.694, 23.118], [1.71, 0.112, 19.239], [6.443, 1.645, 16.854], [3.222, 7.452, 23.548], [0.302, 9.168, 19.403], [4.35, 9.106, 17.958], [1.543, 8.093, 14.228], [2.75, 7.11, 16.253], [6.069, 9.192, 21.534], [6.029, 7.446, 23.492], [0.226, 0.358, 16.301], [10.163, 9.227, 17.418], [6.024, 3.948, 23.49], [2.07, 5.701, 23.121], [4.685, 0.343, 19.885], [0.817, 2.194, 21.533], [9.366, 3.526, 14.441], [2.922, 2.128, 15.587], [6.068, 5.696, 21.533], [5.235, 8.815, 14.928], [0.818, 5.694, 21.536], [2.455, 5.303, 18.608], [7.408, 7.934, 18.711], [3.216, 0.452, 23.54], [8.79, 2.193, 21.726], [10.379, 6.419, 17.382], [0.779, 7.445, 23.496], [0.775, 0.45, 23.491], [7.749, 8.829, 15.746], [0.577, 2.03, 19.318], [10.386, 3.975, 19.72], [9.906, 0.444, 22.016], [5.737, 5.0, 15.861], [0.839, 2.312, 15.15], [9.888, 0.436, 19.945], [7.439, 5.969, 16.881], [4.873, 4.151, 19.909], [6.058, 3.488, 17.589], [9.61, 6.925, 14.68], [8.034, 3.65, 14.235], [3.888, 1.503, 14.146], [0.177, 3.493, 14.938], [3.723, 7.852, 13.94], [4.471, 1.485, 16.974], [7.475, 4.229, 13.06], [8.225, 6.576, 12.29], [5.629, 2.142, 13.125], [8.927, 2.173, 11.303], [4.45, 5.816, 14.052], [6.381, 5.735, 19.257], [3.859, 5.071, 13.024], [1.815, 7.749, 19.146]]}, "structure_after_r2SCAN": {"cell_angstrom": [10.5, 10.5, 29.0], "elements": "Si O O Si O O Si O O O O O O O O O O O Si Si O Si O O O O Si Si O O Si O O Si Si O Si O Si Si O O O O Si Si O O O O O O O Si Si O O O Si Si Si O O Si O O O Si O O O Si O Hf Hf O Hf O O O Hf O O Hf O O O O O O Hf Hf Hf O O O O Hf O Hf Hf O O Hf Hf O O Hf O Hf Hf O Hf O Hf O Hf O O O O O Hf O O Hf O O O Hf O O O O O O O O O O O Hf O Hf Dy O O O O O O B O B Dy O O O Dy B O Dy B O", "tags": "11011001011100100110111101100100010001010000011110010010001101101000101011122212211221222112121122221112122112222112111122112212112121122122111211111111111111111111", "positions_angstrom": [[6.122, 9.749, 11.699], [3.76, 6.766, 9.902], [6.627, 9.704, 5.595], [0.476, 9.478, 13.151], [9.902, 8.61, 12.264], [6.718, 4.893, 7.789], [4.509, 2.993, 8.502], [5.867, 2.97, 9.396], [7.6, 8.615, 7.887], [7.88, 2.011, 11.934], [5.619, 5.787, 11.46], [-0.289, 10.61, 13.955], [5.556, 5.339, 5.452], [1.045, 4.351, 6.113], [3.422, 10.019, 10.099], [8.348, 3.036, 8.452], [1.243, 9.675, 5.726], [7.683, 4.662, 10.356], [1.257, 5.938, 11.368], [0.204, 8.68, 6.502], [5.066, 8.409, 11.608], [6.418, 9.801, 14.6], [5.346, 0.62, 11.656], [1.071, 7.19, 10.285], [4.457, 6.346, 7.571], [6.346, 0.938, 14.808], [5.173, 7.105, 10.638], [7.862, 9.688, 6.672], [9.864, 2.401, 6.415], [1.306, 4.454, 10.663], [4.021, 10.445, 8.612], [7.293, 3.114, 6.004], [2.915, 6.08, 5.479], [0.981, 2.973, 10.088], [3.371, 5.82, 8.634], [4.822, 3.277, 6.923], [7.117, 3.914, 9.033], [0.676, 9.878, 10.24], [1.555, 5.878, 6.368], [7.168, 5.409, 11.712], [3.652, 4.265, 9.052], [3.831, 10.454, 5.491], [1.917, 5.953, 7.949], [3.85, 1.557, 8.701], [6.113, 4.17, 6.45], [2.03, 10.569, 10.812], [6.432, 7.279, 9.632], [-0.06, 6.01, 12.298], [7.111, 9.629, 10.389], [1.891, 1.73, 6.344], [5.171, 9.845, 7.63], [1.867, 1.703, 10.608], [8.015, 0.734, 7.16], [0.844, 2.901, 6.849], [9.379, 7.157, 12.81], [9.223, 9.119, 5.994], [2.683, 10.059, 7.776], [0.941, 3.118, 8.462], [0.175, 8.439, 9.665], [7.599, 8.395, 9.471], [2.395, 0.167, 6.289], [2.586, 6.092, 12.326], [6.967, 9.545, 13.061], [8.362, 2.306, 6.981], [1.875, 10.019, 12.364], [4.749, 7.971, 5.572], [0.517, 7.113, 6.111], [4.431, 6.442, 5.957], [9.123, 7.984, 9.832], [0.293, 8.938, 8.11], [9.986, 2.588, 10.688], [5.069, 9.499, 6.031], [4.468, 6.164, 17.29], [3.491, 4.256, 17.8], [5.532, 9.667, 18.962], [3.039, 9.614, 21.302], [4.156, 7.866, 21.59], [5.522, 0.863, 23.063], [4.46, 7.796, 19.425], [3.038, 6.119, 21.302], [4.154, 0.865, 21.588], [6.914, 3.422, 15.014], [1.844, 0.667, 16.098], [6.82, 9.608, 22.691], [3.039, 2.617, 21.3], [2.085, 2.804, 18.059], [8.29, 6.112, 21.302], [5.566, 2.609, 21.104], [7.964, 0.859, 23.113], [9.806, 2.12, 17.088], [0.282, 6.228, 18.97], [1.571, 9.613, 22.695], [3.108, 7.603, 17.824], [2.715, 4.367, 23.114], [3.533, 4.12, 15.697], [0.647, 4.899, 14.958], [7.964, 4.357, 23.112], [4.154, 4.368, 21.588], [7.969, 7.861, 23.119], [6.816, 2.608, 22.689], [0.571, 6.781, 15.436], [9.458, 7.799, 19.431], [4.001, 4.059, 12.749], [1.569, 2.615, 22.69], [8.178, 7.932, 16.99], [0.273, 4.365, 23.064], [8.291, 9.608, 21.302], [3.022, 0.77, 17.936], [6.5, 0.586, 17.878], [9.408, 7.86, 21.594], [9.404, 4.36, 21.589], [0.32, 9.604, 21.111], [6.819, 6.109, 22.691], [1.316, 0.553, 18.868], [6.151, 2.001, 16.622], [2.72, 7.867, 23.121], [-0.051, 9.589, 19.024], [3.939, 9.478, 17.572], [1.146, 8.344, 14.086], [2.46, 7.426, 15.898], [5.567, 9.607, 21.107], [5.527, 7.861, 23.064], [-0.09, 0.689, 15.881], [9.867, 9.582, 17.031], [5.523, 4.363, 23.062], [1.568, 6.116, 22.694], [4.25, 0.753, 19.471], [0.316, 2.609, 21.106], [9.171, 3.793, 14.196], [2.714, 2.386, 15.153], [5.567, 6.11, 21.106], [4.966, 9.139, 14.723], [0.317, 6.109, 21.108], [2.024, 5.688, 18.132], [6.937, 8.27, 18.496], [2.715, 0.866, 23.113], [8.288, 2.608, 21.298], [9.998, 6.739, 17.087], [0.277, 7.86, 23.07], [0.273, 0.865, 23.064], [7.473, 9.135, 15.614], [0.151, 2.424, 18.874], [9.974, 4.367, 19.286], [9.405, 0.859, 21.589], [5.56, 5.283, 15.589], [0.65, 2.569, 14.702], [9.457, 0.846, 19.497], [7.153, 6.298, 16.731], [4.353, 4.559, 19.503], [5.691, 3.833, 17.345], [9.315, 7.103, 14.413], [7.838, 3.85, 14.113], [3.656, 1.582, 13.774], [-0.019, 3.755, 14.649], [3.379, 8.124, 13.904], [4.182, 1.774, 16.585], [7.186, 4.4, 12.98], [7.974, 6.746, 12.098], [5.456, 2.284, 12.965], [8.921, 2.278, 11.336], [4.338, 6.167, 13.868], [5.96, 6.07, 18.896], [3.695, 5.32, 12.977], [1.436, 8.125, 18.799]]}, "notes_on_the_results": {"known_limit": "Where our DFT code holds a lanthanide's 4f shell in the core, it uses pslibrary's PAW files with an added f projector. That projector was set by agreement with VASP, so a repeat in VASP isn't wholly independent. "}, "run_times": ["melt and quench of 2 cells with the learned potential PET-MAD, 64 runs (164 atoms): 2,063 to 5,415 s each on 4 vCPUs (AMD EPYC, Intel Xeon).", "r²SCAN relaxation in our DFT code, 128 runs (164 atoms): 121 to 945 s each on 16 vCPUs (AMD EPYC, Intel Xeon).", "HSE06 single point in our DFT code, 4 runs (164 atoms): 488 to 1,310 s each on 16 vCPUs (AMD EPYC, Intel Xeon)."]}